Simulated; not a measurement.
{"formula": "Sc3Hf3TiN8", "space_group": "R-3m", "property": "Bader charges", "method": {"name": "r²SCAN, with Bader's analysis of the density", "program": "our DFT code", "known_error": "In our tests on over 100 crystals, our DFT code's and VASP's mean charges of an element differed by 0.01 e in the median, and by about 0.3 e at most, in perchlorates, where our DFT code's match a calculation with all the electrons."}, "notes": ["Sites are numbered by element in the order of the structure's list, and are given only where an element's atoms differ by 0.05 e or more.", "A Bader charge is not an oxidation state: in a salt it's usually smaller, and in an alloy it also counts how the atoms share the space.", "Our own script averages the atoms' charges, and gives any maximum of the density on a bond between two like atoms of a non-metal or metalloid to those atoms.", "Electrons between the atoms, as in an electride, count as an atom's unless the density has a maximum there.", "The values leave out spin–orbit coupling."], "structure": {"cell": {"a": 6.297, "c": 15.493}, "sites": [["Sc", "9d", 0.5, 0, 0.5], ["Hf", "9e", 0.5, 0, 0], ["Ti", "3a", 0, 0, 0], ["N", "6c", 0, 0, 0.2513], ["N", "18h", 0.1581, 0.8419, 0.0762]], "relaxed_in": "r²SCAN", "starting_structure": "a calculated one from the Alexandria database"}, "values": {"mean_charges_e": {"Sc": 1.86, "Hf": 2.3, "Ti": 2.04, "N": -1.82}, "charges_of_unlike_sites_e": {"N1": -1.92, "N2": -1.78}, "mean_basin_volumes_Å3": {"Sc": 8.9, "Hf": 10.6, "Ti": 7.2, "N": 14.0}}, "ground_state": {"method": "r²SCAN", "program": "our DFT code", "energy_above_hull_meV_per_atom": 47, "magnetic_order": "none"}, "run_times": {"this_property": ["Our DFT code, r²SCAN single point with Bader charges (15 atoms, 8×8×8 k-mesh): 37 s on 4 vCPUs (AMD EPYC)."]}}